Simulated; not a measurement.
{"formula": "BiZrSbO6", "space_group": "P-31c", "property": "infrared spectrum", "method": {"name": "r²SCAN, from the harmonic vibrations at Γ and the Born charges", "program": "dft", "known_error": "In our tests of r²SCAN on 200 measured infrared and Raman lines of 41 crystals, half of the frequencies were within 1.6% and nine in ten within 7%, soft ones worst, but no intensity was compared with a measurement."}, "notes": ["By symmetry, the optical modes are 3A1g + 8Eg, seen in Raman spectra alone; 5A2u + 9Eu, seen in infrared spectra alone; and 4A1u + 5A2g, seen in neither.", "Only a few kinds of bond are examined in naming a mode's motion, so it may also stretch others.", "The lines are at their harmonic, transverse frequencies. Stability away from Γ wasn't calculated. Intensities are areas, averaged over directions and for a mole of the formula as it's written. A relative one has the largest as 100, and is null where symmetry forbids the line. Brackets give the direction of the field that is absorbed. Only the main shares of the kinetic energy are given.", "The values leave out spin–orbit coupling.", "The remaining notes are on the crystal's structure and ground state.", "With spin–orbit coupling a gap in r²SCAN is usually too narrow, so it needn't be nearer the real one than the gap without."], "values": {"infrared_active_lines": 14, "strongest_line_cm-1": 373, "its_intensity_km_per_mol": 2768, "total_intensity_km_per_mol": 10615, "highest_polar_longitudinal_frequency_cm-1": 682, "lines": [{"frequency_cm-1": 72, "symmetry": "Eu (⊥ c)", "relative_intensity": 4, "raman_active": false, "kinetic_energy": "Bi 95%"}, {"frequency_cm-1": 83, "symmetry": "A2u (∥ c)", "relative_intensity": 18, "raman_active": false, "kinetic_energy": "Bi 39%, Sb 35%, O 22%"}, {"frequency_cm-1": 87, "symmetry": "Eu (⊥ c)", "relative_intensity": 25, "raman_active": false, "kinetic_energy": "Bi 61%, O 18%"}, {"frequency_cm-1": 99, "symmetry": "Eg", "relative_intensity": null, "raman_active": true, "kinetic_energy": "Sb 41%, Zr 32%, O 27%"}, {"frequency_cm-1": 107, "symmetry": "A2g", "relative_intensity": null, "raman_active": false, "kinetic_energy": "Zr 62%, Sb 33%"}, {"frequency_cm-1": 125, "symmetry": "A2g", "relative_intensity": null, "raman_active": false, "kinetic_energy": "Sb 44%, O 32%, Zr 24%"}, {"frequency_cm-1": 127, "symmetry": "A2u (∥ c)", "relative_intensity": 4, "raman_active": false, "kinetic_energy": "Zr 62%, Bi 19%"}, {"frequency_cm-1": 137, "symmetry": "A1u", "relative_intensity": null, "raman_active": false, "kinetic_energy": "Bi 99%"}, {"frequency_cm-1": 166, "symmetry": "A2u (∥ c)", "relative_intensity": 10, "raman_active": false, "kinetic_energy": "O 94%"}, {"frequency_cm-1": 177, "symmetry": "Eu (⊥ c)", "relative_intensity": 0, "raman_active": false, "kinetic_energy": "O 93%"}, {"frequency_cm-1": 221, "symmetry": "Eg", "relative_intensity": null, "raman_active": true, "kinetic_energy": "O 79%"}, {"frequency_cm-1": 271, "symmetry": "Eu (⊥ c)", "relative_intensity": 62, "raman_active": false, "kinetic_energy": "O 49%, Zr 49%"}, {"frequency_cm-1": 275, "symmetry": "A1u", "relative_intensity": null, "raman_active": false, "kinetic_energy": "O 100%"}, {"frequency_cm-1": 289, "symmetry": "Eg", "relative_intensity": null, "raman_active": true, "kinetic_energy": "O 51%, Zr 43%"}, {"frequency_cm-1": 292, "symmetry": "A2g", "relative_intensity": null, "raman_active": false, "kinetic_energy": "O 87%"}, {"frequency_cm-1": 304, "symmetry": "Eu (⊥ c)", "relative_intensity": 7, "raman_active": false, "kinetic_energy": "O 47%, Sb 38%"}, {"frequency_cm-1": 318, "symmetry": "Eg", "relative_intensity": null, "raman_active": true, "kinetic_energy": "O 62%, Sb 33%"}, {"frequency_cm-1": 341, "symmetry": "A1g", "relative_intensity": null, "raman_active": true, "kinetic_energy": "O 100%"}, {"frequency_cm-1": 373, "symmetry": "Eu (⊥ c)", "relative_intensity": 100, "raman_active": false, "kinetic_energy": "O 86%"}, {"frequency_cm-1": 409, "symmetry": "A2u (∥ c)", "relative_intensity": 75, "raman_active": false, "kinetic_energy": "O 60%, Sb 24%", "motion": "stretches Zr–O"}, {"frequency_cm-1": 443, "symmetry": "Eg", "relative_intensity": null, "raman_active": true, "kinetic_energy": "O 94%", "motion": "stretches Zr–O"}, {"frequency_cm-1": 447, "symmetry": "Eu (⊥ c)", "relative_intensity": 33, "raman_active": false, "kinetic_energy": "O 97%", "motion": "stretches Zr–O and Sb–O"}, {"frequency_cm-1": 479, "symmetry": "Eu (⊥ c)", "relative_intensity": 17, "raman_active": false, "kinetic_energy": "O 97%", "motion": "stretches Zr–O"}, {"frequency_cm-1": 483, "symmetry": "Eg", "relative_intensity": null, "raman_active": true, "kinetic_energy": "O 99%", "motion": "stretches Zr–O"}, {"frequency_cm-1": 506, "symmetry": "A2g", "relative_intensity": null, "raman_active": false, "kinetic_energy": "O 94%", "motion": "stretches Zr–O"}, {"frequency_cm-1": 514, "symmetry": "Eg", "relative_intensity": null, "raman_active": true, "kinetic_energy": "O 96%", "motion": "stretches Sb–O"}, {"frequency_cm-1": 534, "symmetry": "A2u (∥ c)", "relative_intensity": 7, "raman_active": false, "kinetic_energy": "O 95%", "motion": "stretches Sb–O"}, {"frequency_cm-1": 558, "symmetry": "Eu (⊥ c)", "relative_intensity": 22, "raman_active": false, "kinetic_energy": "O 93%", "motion": "stretches Sb–O"}, {"frequency_cm-1": 599, "symmetry": "Eg", "relative_intensity": null, "raman_active": true, "kinetic_energy": "O 93%", "motion": "stretches Sb–O"}, {"frequency_cm-1": 626, "symmetry": "A1u", "relative_intensity": null, "raman_active": false, "kinetic_energy": "O 99%", "motion": "stretches Zr–O"}, {"frequency_cm-1": 631, "symmetry": "A1g", "relative_intensity": null, "raman_active": true, "kinetic_energy": "O 100%", "motion": "stretches Zr–O"}, {"frequency_cm-1": 647, "symmetry": "A1g", "relative_intensity": null, "raman_active": true, "kinetic_energy": "O 100%", "motion": "stretches Sb–O"}, {"frequency_cm-1": 649, "symmetry": "A1u", "relative_intensity": null, "raman_active": false, "kinetic_energy": "O 100%", "motion": "stretches Sb–O"}, {"frequency_cm-1": 660, "symmetry": "A2g", "relative_intensity": null, "raman_active": false, "kinetic_energy": "O 82%", "motion": "stretches Sb–O"}]}, "structure": {"cell": {"a": 5.432, "c": 9.808}, "sites": [["Bi", "2b", 0, 0, 0], ["Zr", "2c", "1/3", "2/3", 0.25], ["Sb", "2d", "2/3", "1/3", 0.25], ["O", "12i", 0.0157, 0.3717, 0.6389]], "relaxed_in": "r²SCAN", "starting_structure": "a calculated one from the Alexandria database"}, "ground_state": {"method": "r²SCAN", "program": "dft", "energy_above_hull_meV_per_atom": 89, "magnetic_order": "none"}, "notes_on_the_results": {"notes": ["The Born charges, as means over directions and each element's atoms, are 5.15 for Bi, 5.38 for Zr, 4.96 for Sb and −2.58 for O. A line's dipole needn't follow from the mean Born charges, since their principal values run from −3.90 to −1.15 for O.", "The remaining notes are on the crystal's structure and ground state.", "Without spin–orbit coupling, a wide gap in r²SCAN of an oxide of Bi is typically within about 10% of the measured edge of absorption."]}, "run_times": {"this_property": ["r²SCAN DFPT Γ-point phonons, permittivity and Born charges with their ground state (18 atoms, 75 k-points, further k-points of its own for the field's response): 57 s on 16 vCPUs (Intel Xeon)."]}}